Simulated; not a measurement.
{"material": "amorphous Mg₀.₇Si₀.₃O₀.₉₅N₀.₂₄ on InAlAs₂", "family": "amorphous insulators on silicon, germanium and other cubic channels", "design": {"channel": "InAlAs2", "host": "Mg", "guest": "Si", "share": 0.3, "nitrogen": 0.2}, "what": "one periodic stack of amorphous Mg₀.₇Si₀.₃O₀.₉₅N₀.₂₄ and InAlAs₂(001), with two interfaces", "formula": "Al24In24Mg58As40N22O87Si25", "method": "A stack is periodic, with two abrupt interfaces on InAlAs₂(001), and has no native oxide, interlayer, hydrogen or fixed charge. Both of the channel's faces end in Al and In. The insulator has just enough extra anions to take the electrons of the faces' cut bonds. The channel is an unstrained, ordered cell of eight atoms, and not a random alloy. The insulator was melted and quenched between the faces by the learned potential PET-MAD, with every mass set to 25 u, under restraints that keep the channel whole, its back bonds free of anions, the anions apart and the film unpolarised. Then r²SCAN relaxed it for up to about eight steps at one k-point, with the channel's inner planes held, and lined up the two sides by the potentials at their atoms. The insulator's edges are medians over 6 cells of the glass alone, which PET-MAD quenched and r²SCAN relaxed. They are from PBE0 with 1/ε∞ of exact exchange, in one snapshot of PET-MAD's zero-point and 300 K vibrations. The channel's edges are HSE06's at r²SCAN's lattice, with the valence edge raised as spin–orbit coupling raises r²SCAN's. The code is our DFT code, but for the channel's lattice and spin–orbit shift and the glass's ε∞, which are VASP's.", "check_against_measurements": {"summary": "This method failed its check, against internal photoemission from one group on 12 channels and photoemission from seven groups on silicon. Between channels, a change in the insulator's conduction edge over the channel's valence edge was 0.68 eV off (root mean square), where 0.5 was allowed and predicting no change gives 0.70. A change of insulator was 0.69 eV off for electrons, against 0.64, and 0.87 for holes, against 0.92. Without silica, both were about twice as far off as predicting no change. Against internal photoemission, the conduction edges of insulators other than silica lay 0.5 eV too low on silicon, on average, and 0.5 eV too high on germanium. Barriers for holes were 0.7 eV too high on average, and Al₂O₃'s and HfO₂'s on silicon 0.9 to 2.3 eV too high. Nine of the alloy channels weren't compared, SiGe among them. The channel's gap, which the barrier for electrons subtracts, is unchecked, as are the density, the permittivity and the bonds.", "properties": {}}, "caveats": ["The potential feels no long-range field, and it sets where the ions near the interface end up, and so the interface's dipole. Melting eight pairs again in r²SCAN moved their mean barriers by up to 0.7 eV, and the standard errors leave that out.", "A stack has a gap if r²SCAN gives it over 0.3 eV at its one k-point. The others are averaged in, and the mean is unsound if they are the majority.", "By our own rule, a cell is partly crystallised if its cations' strongest Bragg peak is over half a perfect crystal's. Glassy ones have 0.15 to 0.4 of it, and some lie between.", "The hybrid's gaps of these glasses can miss those of real films by about 2 eV either way. Silica's is 9.9 eV against a measured 8.9 (Afanas'ev and Stesmans, 2000)."], "this_stack": {"electron_barrier_ev": 1.599, "hole_barrier_ev": 2.414, "r2scan_gap_at_one_k_point_ev": 1.69}, "mean_of_all_stacks": {"electron_barrier_ev": 1.688, "hole_barrier_ev": 2.33, "percent_with_a_gap": 90.0}, "partly_crystallised": false, "strongest_bragg_peak_of_the_cations": 0.126, "mean_atom_of_the_channel_faces": {"bonds_to_insulator_anions": 1.875, "bonds_to_insulator_cations": 0.562, "bonds_along_the_face": 0.0, "share_with_under_four_bonds": 0.125}, "largest_force_left_ev_angstrom": 0.08, "quench_ps": 14.4, "structure_from_learned_potential": {"lattice_angstrom": [[11.771, 0.0, 0.0], [0.0, 11.771, 0.0], [0.0, 0.0, 33.363]], "sites_fractional": [["Al", 0.9896, 0.9685, 0.4486], ["In", 0.2699, 0.286, 0.4395], ["Al", 0.0249, 0.5166, 0.4355], ["In", 0.2836, 0.7635, 0.435], ["Al", 0.4833, 0.0118, 0.4546], ["In", 0.7959, 0.2657, 0.4425], ["Al", 0.4906, 0.4869, 0.4377], ["In", 0.7688, 0.7809, 0.4337], ["As", 0.1137, 0.3733, 0.3932], ["As", 0.3898, 0.1331, 0.4026], ["As", 0.118, 0.8721, 0.3992], ["As", 0.409, 0.6326, 0.391], ["As", 0.6277, 0.3647, 0.4002], ["As", 0.8965, 0.1134, 0.3988], ["As", 0.6109, 0.8986, 0.3995], ["As", 0.89, 0.6327, 0.3949], ["Al", 0.9992, 0.2461, 0.3521], ["In", 0.2527, 0.006, 0.3554], ["Al", 0.0057, 0.7539, 0.3515], ["In", 0.256, 0.5062, 0.3526], ["Al", 0.5058, 0.2491, 0.354], ["In", 0.7523, 0.0067, 0.3525], ["Al", 0.5137, 0.7649, 0.3511], ["In", 0.7502, 0.501, 0.3533], ["As", 0.1142, 0.125, 0.3087], ["As", 0.3858, 0.375, 0.3087], ["As", 0.1142, 0.625, 0.3087], ["As", 0.3858, 0.875, 0.3087], ["As", 0.6142, 0.125, 0.3087], ["As", 0.8858, 0.375, 0.3087], ["As", 0.6142, 0.625, 0.3087], ["As", 0.8858, 0.875, 0.3087], ["Al", 0.0, 0.0, 0.2646], ["In", 0.25, 0.25, 0.2646], ["Al", 0.0, 0.5, 0.2646], ["In", 0.25, 0.75, 0.2646], ["Al", 0.5, 0.0, 0.2646], ["In", 0.75, 0.25, 0.2646], ["Al", 0.5, 0.5, 0.2646], ["In", 0.75, 0.75, 0.2646], ["As", 0.1142, 0.375, 0.2205], ["As", 0.3858, 0.125, 0.2205], ["As", 0.1142, 0.875, 0.2205], ["As", 0.3858, 0.625, 0.2205], ["As", 0.6142, 0.375, 0.2205], ["As", 0.8858, 0.125, 0.2205], ["As", 0.6142, 0.875, 0.2205], ["As", 0.8858, 0.625, 0.2205], ["Al", 0.0, 0.25, 0.1764], ["In", 0.25, 0.0, 0.1764], ["Al", 0.0, 0.75, 0.1764], ["In", 0.25, 0.5, 0.1764], ["Al", 0.5, 0.25, 0.1764], ["In", 0.75, 0.0, 0.1764], ["Al", 0.5, 0.75, 0.1764], ["In", 0.75, 0.5, 0.1764], ["As", 0.1142, 0.125, 0.1323], ["As", 0.3858, 0.375, 0.1323], ["As", 0.1142, 0.625, 0.1323], ["As", 0.3858, 0.875, 0.1323], ["As", 0.6142, 0.125, 0.1323], ["As", 0.8858, 0.375, 0.1323], ["As", 0.6142, 0.625, 0.1323], ["As", 0.8858, 0.875, 0.1323], ["Al", 0.9927, 0.0019, 0.0871], ["In", 0.2465, 0.2512, 0.0898], ["Al", 0.9928, 0.5064, 0.0899], ["In", 0.2462, 0.761, 0.0857], ["Al", 0.5046, 0.9927, 0.0849], ["In", 0.7473, 0.2482, 0.0873], ["Al", 0.5005, 0.5112, 0.0867], ["In", 0.7372, 0.7606, 0.086], ["As", 0.0945, 0.3713, 0.0463], ["As", 0.3764, 0.1232, 0.0432], ["As", 0.1002, 0.8766, 0.0409], ["As", 0.3983, 0.6503, 0.0387], ["As", 0.6131, 0.3834, 0.0441], ["As", 0.8749, 0.1209, 0.0413], ["As", 0.6065, 0.8699, 0.0351], ["As", 0.8763, 0.6253, 0.046], ["Al", 0.9831, 0.2522, 0.9956], ["In", 0.1851, 0.0636, 0.0069], ["Al", 0.9669, 0.7448, 0.9942], ["In", 0.2592, 0.4917, 0.022], ["Al", 0.4639, 0.2837, 0.0065], ["In", 0.7658, 0.9725, 0.9905], ["Al", 0.4727, 0.7523, 0.9677], ["In", 0.7869, 0.4648, 0.0022], ["Si", 0.3959, 0.0436, 0.7158], ["O", 0.1401, 0.8295, 0.5117], ["O", 0.3027, 0.371, 0.8231], ["O", 0.0218, 0.4347, 0.6811], ["O", 0.0916, 0.2657, 0.6229], ["Mg", 0.4782, 0.6606, 0.6558], ["Mg", 0.8312, 0.2012, 0.9315], ["N", 0.9299, 0.5624, 0.6119], ["O", 0.6607, 0.3023, 0.9073], ["Mg", 0.5334, 0.8972, 0.6562], ["N", 0.3819, 0.5166, 0.7666], ["Si", 0.5322, 0.1182, 0.633], ["O", 0.0502, 0.1223, 0.5573], ["O", 0.7849, 0.4858, 0.5293], ["Mg", 0.4066, 0.6328, 0.5524], ["Mg", 0.0455, 0.3354, 0.7847], ["O", 0.5173, 0.2379, 0.9616], ["O", 0.9427, 0.2983, 0.7389], ["Mg", 0.404, 0.6325, 0.8994], ["O", 0.636, 0.8809, 0.7079], ["Mg", 0.3147, 0.3616, 0.9352], ["O", 0.918, 0.0796, 0.8166], ["Mg", 0.4566, 0.0155, 0.8092], ["N", 0.157, 0.4906, 0.6034], ["Mg", 0.7875, 0.8449, 0.5242], ["O", 0.3333, 0.7307, 0.9414], ["O", 0.555, 0.9229, 0.8519], ["O", 0.1974, 0.3084, 0.4975], ["Mg", 0.9919, 0.6601, 0.7581], ["Mg", 0.9587, 0.1815, 0.6069], ["O", 0.4214, 0.2958, 0.5131], ["O", 0.3985, 0.8931, 0.4649], ["Si", 0.746, 0.5608, 0.7395], ["Mg", 0.5687, 0.9638, 0.5469], ["O", 0.6565, 0.5432, 0.8786], ["Mg", 0.5343, 0.4238, 0.5282], ["O", 0.723, 0.688, 0.7189], ["Mg", 0.1656, 0.9477, 0.8763], ["O", 0.6783, 0.7561, 0.4878], ["Si", 0.0468, 0.9533, 0.6355], ["O", 0.2135, 0.716, 0.7542], ["Mg", 0.0447, 0.7106, 0.4929], ["O", 0.9685, 0.9741, 0.8879], ["O", 0.3921, 0.8129, 0.6449], ["Mg", 0.2688, 0.5452, 0.4829], ["Mg", 0.9415, 0.9966, 0.765], ["Mg", 0.0208, 0.9814, 0.9477], ["N", 0.9399, 0.213, 0.8854], ["Mg", 0.3138, 0.8556, 0.5174], ["O", 0.7762, 0.7246, 0.5661], ["Si", 0.1527, 0.1192, 0.7428], ["O", 0.3901, 0.5424, 0.6224], ["O", 0.2711, 0.1129, 0.7159], ["O", 0.8829, 0.2452, 0.6644], ["Mg", 0.6809, 0.6022, 0.5108], ["O", 0.2564, 0.9698, 0.5567], ["N", 0.9369, 0.831, 0.7515], ["Si", 0.5302, 0.8076, 0.828], ["N", 0.0705, 0.1473, 0.9665], ["O", 0.3288, 0.9933, 0.8889], ["Mg", 0.6795, 0.3759, 0.8016], ["O", 0.276, 0.3292, 0.6532], ["Si", 0.5542, 0.2036, 0.7569], ["Mg", 0.7782, 0.4298, 0.9113], ["Mg", 0.5057, 0.7664, 0.4899], ["N", 0.8115, 0.4648, 0.7101], ["Si", 0.413, 0.4009, 0.7966], ["N", 0.4919, 0.0723, 0.7527], ["N", 0.4858, 0.0575, 0.5903], ["O", 0.1598, 0.221, 0.774], ["Si", 0.4956, 0.5409, 0.7341], ["O", 0.4697, 0.694, 0.8478], ["Mg", 0.017, 0.4815, 0.9394], ["O", 0.651, 0.2147, 0.7922], ["Mg", 0.6908, 0.059, 0.7066], ["O", 0.5266, 0.4242, 0.8266], ["Mg", 0.5379, 0.4141, 0.885], ["Mg", 0.2228, 0.4534, 0.8668], ["N", 0.7009, 0.0841, 0.9383], ["N", 0.4796, 0.8127, 0.5494], ["O", 0.9334, 0.029, 0.6282], ["N", 0.9014, 0.8629, 0.9658], ["Si", 0.1101, 0.7089, 0.8494], ["O", 0.0482, 0.6332, 0.5455], ["O", 0.1264, 0.604, 0.4578], ["O", 0.5795, 0.5733, 0.5593], ["Si", 0.7096, 0.7792, 0.6803], ["Mg", 0.7757, 0.0224, 0.6108], ["O", 0.3468, 0.6917, 0.4914], ["O", 0.9328, 0.4636, 0.4711], ["O", 0.2962, 0.2187, 0.9027], ["O", 0.9031, 0.8607, 0.4732], ["O", 0.2689, 0.6893, 0.5831], ["Si", 0.1978, 0.3481, 0.6123], ["Mg", 0.8823, 0.4148, 0.6482], ["Mg", 0.5025, 0.8231, 0.7409], ["O", 0.3529, 0.441, 0.4465], ["O", 0.3874, 0.4693, 0.8993], ["O", 0.5511, 0.6605, 0.9355], ["Mg", 0.5916, 0.9599, 0.9089], ["O", 0.5415, 0.0654, 0.4986], ["O", 0.4442, 0.0753, 0.6705], ["Si", 0.9506, 0.8116, 0.6995], ["O", 0.2211, 0.6216, 0.852], ["O", 0.7396, 0.9891, 0.5508], ["O", 0.5646, 0.5235, 0.4799], ["O", 0.3519, 0.3695, 0.991], ["O", 0.054, 0.8943, 0.6808], ["O", 0.1712, 0.8266, 0.8313], ["Mg", 0.1189, 0.2296, 0.9127], ["N", 0.2711, 0.2818, 0.5749], ["O", 0.3712, 0.1365, 0.8339], ["Si", 0.6751, 0.2882, 0.6], ["O", 0.431, 0.8447, 0.7953], ["Mg", 0.5908, 0.5894, 0.8211], ["O", 0.9901, 0.4131, 0.5482], ["O", 0.9259, 0.4555, 0.8847], ["O", 0.0538, 0.7389, 0.8921], ["Mg", 0.7644, 0.546, 0.5846], ["Mg", 0.2101, 0.547, 0.7489], ["Si", 0.6784, 0.6395, 0.9158], ["Mg", 0.1337, 0.7671, 0.5668], ["N", 0.6216, 0.5202, 0.7617], ["Mg", 0.8192, 0.1925, 0.7869], ["Mg", 0.2243, 0.2211, 0.8279], ["Si", 0.9221, 0.1905, 0.7065], ["N", 0.0381, 0.4927, 0.7599], ["O", 0.4565, 0.2993, 0.7665], ["Mg", 0.6558, 0.3602, 0.6851], ["Si", 0.9456, 0.3366, 0.858], ["Si", 0.3004, 0.3429, 0.5309], ["O", 0.0141, 0.6648, 0.8189], ["O", 0.9998, 0.6815, 0.6989], ["Si", 0.2606, 0.5921, 0.6178], ["N", 0.5655, 0.2618, 0.633], ["O", 0.7325, 0.4053, 0.6178], ["Mg", 0.7786, 0.7711, 0.7707], ["N", 0.6237, 0.7441, 0.6424], ["N", 0.8576, 0.3527, 0.8173], ["O", 0.1598, 0.0352, 0.6328], ["O", 0.3701, 0.9088, 0.7177], ["Si", 0.3746, 0.121, 0.8822], ["Mg", 0.3332, 0.9041, 0.9362], ["O", 0.8262, 0.6079, 0.7773], ["O", 0.5106, 0.1245, 0.8966], ["Mg", 0.1838, 0.1824, 0.6651], ["O", 0.0633, 0.1507, 0.7054], ["Si", 0.979, 0.0907, 0.8603], ["O", 0.6245, 0.286, 0.5532], ["O", 0.1556, 0.4005, 0.9211], ["N", 0.8401, 0.8217, 0.6661], ["N", 0.8619, 0.2666, 0.5017], ["O", 0.4689, 0.6714, 0.7166], ["Mg", 0.1056, 0.9859, 0.528], ["Mg", 0.3741, 0.9037, 0.594], ["Mg", 0.6103, 0.7322, 0.5823], ["O", 0.6353, 0.7572, 0.8017], ["Mg", 0.0437, 0.2107, 0.5083], ["O", 0.6231, 0.2239, 0.7155], ["Si", 0.8879, 0.4079, 0.5132], ["O", 0.7393, 0.7527, 0.8999], ["Mg", 0.9233, 0.5229, 0.8156], ["Mg", 0.3162, 0.7092, 0.805], ["O", 0.1145, 0.004, 0.7634], ["Mg", 0.8955, 0.8144, 0.9061], ["O", 0.1681, 0.9078, 0.937], ["Mg", 0.284, 0.7785, 0.6916], ["O", 0.5152, 0.4663, 0.6919], ["O", 0.328, 0.481, 0.5328], ["Mg", 0.8895, 0.7417, 0.6117], ["O", 0.7803, 0.193, 0.5936], ["Si", 0.0282, 0.5265, 0.5765], ["Mg", 0.1248, 0.846, 0.7732], ["O", 0.0351, 0.8455, 0.6034], ["Si", 0.9539, 0.4349, 0.723], ["O", 0.0482, 0.6409, 0.9675], ["N", 0.8892, 0.3505, 0.9651], ["Mg", 0.7575, 0.1596, 0.5358], ["N", 0.8423, 0.0987, 0.7322], ["O", 0.2169, 0.6413, 0.6612], ["O", 0.1204, 0.1048, 0.8582], ["O", 0.0589, 0.0639, 0.4783], ["Mg", 0.1593, 0.738, 0.94], ["Mg", 0.2038, 0.1164, 0.582], ["O", 0.0817, 0.3477, 0.8423], ["Mg", 0.4304, 0.3872, 0.6477], ["Si", 0.6021, 0.1868, 0.9288], ["Mg", 0.4849, 0.1749, 0.5438], ["Mg", 0.0566, 0.5802, 0.6586], ["O", 0.7535, 0.5605, 0.9465], ["O", 0.4928, 0.8895, 0.9489], ["O", 0.6457, 0.04, 0.6481]]}, "structure_after_r2scan": {"lattice_angstrom": [[11.771, 0.0, 0.0], [0.0, 11.771, 0.0], [0.0, 0.0, 33.363]], "sites_fractional": [["Al", 0.9898, 0.9631, 0.4492], ["In", 0.2694, 0.2795, 0.4404], ["Al", 0.0252, 0.5112, 0.4364], ["In", 0.2821, 0.7575, 0.4357], ["Al", 0.484, 0.0067, 0.4546], ["In", 0.7949, 0.262, 0.4431], ["Al", 0.489, 0.48, 0.4375], ["In", 0.7708, 0.7756, 0.4348], ["As", 0.114, 0.369, 0.3938], ["As", 0.3904, 0.1294, 0.4027], ["As", 0.1181, 0.8677, 0.3997], ["As", 0.4079, 0.6292, 0.3915], ["As", 0.6276, 0.3605, 0.4001], ["As", 0.897, 0.1102, 0.3996], ["As", 0.6126, 0.8935, 0.4005], ["As", 0.8907, 0.6286, 0.3957], ["Al", 0.9981, 0.2445, 0.3525], ["In", 0.2514, 0.0037, 0.3558], ["Al", 0.0043, 0.7518, 0.3519], ["In", 0.2541, 0.5039, 0.3532], ["Al", 0.5044, 0.2476, 0.354], ["In", 0.7514, 0.0055, 0.353], ["Al", 0.5124, 0.7628, 0.3517], ["In", 0.749, 0.4991, 0.3536], ["As", 0.1142, 0.125, 0.3087], ["As", 0.3858, 0.375, 0.3087], ["As", 0.1142, 0.625, 0.3087], ["As", 0.3858, 0.875, 0.3087], ["As", 0.6142, 0.125, 0.3087], ["As", 0.8858, 0.375, 0.3087], ["As", 0.6142, 0.625, 0.3087], ["As", 0.8858, 0.875, 0.3087], ["Al", 0.0, 0.0, 0.2646], ["In", 0.25, 0.25, 0.2646], ["Al", 0.0, 0.5, 0.2646], ["In", 0.25, 0.75, 0.2646], ["Al", 0.5, 0.0, 0.2646], ["In", 0.75, 0.25, 0.2646], ["Al", 0.5, 0.5, 0.2646], ["In", 0.75, 0.75, 0.2646], ["As", 0.1142, 0.375, 0.2205], ["As", 0.3858, 0.125, 0.2205], ["As", 0.1142, 0.875, 0.2205], ["As", 0.3858, 0.625, 0.2205], ["As", 0.6142, 0.375, 0.2205], ["As", 0.8858, 0.125, 0.2205], ["As", 0.6142, 0.875, 0.2205], ["As", 0.8858, 0.625, 0.2205], ["Al", 0.0, 0.25, 0.1764], ["In", 0.25, 0.0, 0.1764], ["Al", 0.0, 0.75, 0.1764], ["In", 0.25, 0.5, 0.1764], ["Al", 0.5, 0.25, 0.1764], ["In", 0.75, 0.0, 0.1764], ["Al", 0.5, 0.75, 0.1764], ["In", 0.75, 0.5, 0.1764], ["As", 0.1142, 0.125, 0.1323], ["As", 0.3858, 0.375, 0.1323], ["As", 0.1142, 0.625, 0.1323], ["As", 0.3858, 0.875, 0.1323], ["As", 0.6142, 0.125, 0.1323], ["As", 0.8858, 0.375, 0.1323], ["As", 0.6142, 0.625, 0.1323], ["As", 0.8858, 0.875, 0.1323], ["Al", 0.994, 0.0002, 0.0874], ["In", 0.2469, 0.2499, 0.0888], ["Al", 0.995, 0.5033, 0.0897], ["In", 0.2487, 0.7583, 0.0858], ["Al", 0.5045, 0.9932, 0.0855], ["In", 0.7482, 0.2466, 0.0877], ["Al", 0.502, 0.5081, 0.0865], ["In", 0.7373, 0.7607, 0.0872], ["As", 0.0938, 0.3674, 0.0458], ["As", 0.3735, 0.1161, 0.043], ["As", 0.0986, 0.8686, 0.0424], ["As", 0.4001, 0.6473, 0.0382], ["As", 0.6105, 0.3762, 0.0443], ["As", 0.8734, 0.1162, 0.042], ["As", 0.6027, 0.866, 0.0376], ["As", 0.8707, 0.6188, 0.0482], ["Al", 0.9822, 0.2448, 0.9962], ["In", 0.1848, 0.0501, 0.0058], ["Al", 0.9622, 0.7357, 0.9973], ["In", 0.2535, 0.4933, 0.0198], ["Al", 0.4601, 0.2767, 0.0072], ["In", 0.7608, 0.9633, 0.9924], ["Al", 0.4626, 0.73, 0.9671], ["In", 0.785, 0.4572, 0.0035], ["Si", 0.392, 0.0324, 0.7161], ["O", 0.1416, 0.8213, 0.5134], ["O", 0.2992, 0.3572, 0.8245], ["O", 0.0217, 0.4225, 0.6827], ["O", 0.0982, 0.2485, 0.623], ["Mg", 0.4683, 0.6608, 0.6578], ["Mg", 0.821, 0.1925, 0.9335], ["N", 0.931, 0.5529, 0.6134], ["O", 0.6579, 0.2881, 0.9094], ["Mg", 0.5402, 0.89, 0.6543], ["N", 0.3846, 0.5039, 0.7704], ["Si", 0.5361, 0.1111, 0.635], ["O", 0.0456, 0.1118, 0.5588], ["O", 0.7866, 0.4811, 0.5294], ["Mg", 0.4092, 0.6298, 0.5494], ["Mg", 0.037, 0.3161, 0.7874], ["O", 0.5091, 0.2294, 0.9617], ["O", 0.9409, 0.2835, 0.7398], ["Mg", 0.3847, 0.6178, 0.8973], ["O", 0.6317, 0.8688, 0.7086], ["Mg", 0.3114, 0.3463, 0.9372], ["O", 0.9154, 0.0617, 0.8191], ["Mg", 0.4466, 0.9942, 0.8108], ["N", 0.1576, 0.4789, 0.6043], ["Mg", 0.7893, 0.835, 0.5256], ["O", 0.3241, 0.7144, 0.9422], ["O", 0.5432, 0.9042, 0.8539], ["O", 0.1951, 0.3, 0.4985], ["Mg", 0.0103, 0.6457, 0.7623], ["Mg", 0.9569, 0.1732, 0.6093], ["O", 0.4187, 0.2834, 0.5119], ["O", 0.3976, 0.8885, 0.4648], ["Si", 0.7467, 0.5471, 0.7416], ["Mg", 0.574, 0.958, 0.5466], ["O", 0.6568, 0.5291, 0.8805], ["Mg", 0.5267, 0.4155, 0.529], ["O", 0.7223, 0.6752, 0.7215], ["Mg", 0.1579, 0.9364, 0.8805], ["O", 0.6804, 0.7464, 0.4884], ["Si", 0.0458, 0.9396, 0.6363], ["O", 0.1951, 0.6824, 0.7671], ["Mg", 0.044, 0.7045, 0.4936], ["O", 0.9638, 0.9609, 0.8912], ["O", 0.3926, 0.8172, 0.6417], ["Mg", 0.2693, 0.5385, 0.4834], ["Mg", 0.9449, 0.981, 0.7668], ["Mg", 0.0129, 0.9717, 0.9507], ["N", 0.9327, 0.1979, 0.8881], ["Mg", 0.3145, 0.8505, 0.5175], ["O", 0.7765, 0.7175, 0.5682], ["Si", 0.152, 0.106, 0.7438], ["O", 0.3848, 0.5353, 0.6278], ["O", 0.2702, 0.1067, 0.7167], ["O", 0.8838, 0.2324, 0.6655], ["Mg", 0.6765, 0.5909, 0.5105], ["O", 0.2608, 0.9716, 0.5556], ["N", 0.9428, 0.8153, 0.7541], ["Si", 0.5301, 0.7886, 0.8287], ["N", 0.0675, 0.1375, 0.9681], ["O", 0.3219, 0.9796, 0.8925], ["Mg", 0.6777, 0.3569, 0.8032], ["O", 0.2777, 0.3179, 0.6543], ["Si", 0.5495, 0.1839, 0.7595], ["Mg", 0.7743, 0.4196, 0.9129], ["Mg", 0.5081, 0.7657, 0.4892], ["N", 0.811, 0.4504, 0.7117], ["Si", 0.413, 0.3849, 0.7993], ["N", 0.4828, 0.0549, 0.7548], ["N", 0.494, 0.0513, 0.5915], ["O", 0.1545, 0.2056, 0.7759], ["Si", 0.4976, 0.5252, 0.7366], ["O", 0.4675, 0.6737, 0.8476], ["Mg", 0.0131, 0.4704, 0.9409], ["O", 0.6472, 0.194, 0.7946], ["Mg", 0.6929, 0.0425, 0.7081], ["O", 0.5259, 0.4065, 0.8292], ["Mg", 0.5336, 0.4029, 0.8876], ["Mg", 0.2195, 0.4381, 0.8693], ["N", 0.6938, 0.0712, 0.9409], ["N", 0.4827, 0.8089, 0.549], ["O", 0.9342, 0.0179, 0.6309], ["N", 0.8958, 0.8524, 0.9691], ["Si", 0.1087, 0.6962, 0.8535], ["O", 0.0477, 0.6218, 0.5463], ["O", 0.1269, 0.599, 0.4588], ["O", 0.5755, 0.5667, 0.5592], ["Si", 0.7088, 0.7655, 0.6826], ["Mg", 0.7765, 0.0156, 0.611], ["O", 0.3494, 0.6854, 0.4916], ["O", 0.9348, 0.455, 0.4719], ["O", 0.2916, 0.2051, 0.9042], ["O", 0.9053, 0.8527, 0.4741], ["O", 0.2722, 0.675, 0.58], ["Si", 0.2015, 0.3371, 0.6131], ["Mg", 0.8781, 0.4082, 0.6507], ["Mg", 0.4878, 0.8106, 0.7378], ["O", 0.3507, 0.4351, 0.4461], ["O", 0.3813, 0.4537, 0.9006], ["O", 0.5421, 0.6407, 0.9354], ["Mg", 0.5856, 0.9421, 0.9108], ["O", 0.5428, 0.0582, 0.499], ["O", 0.4457, 0.0672, 0.6718], ["Si", 0.9538, 0.7924, 0.7025], ["O", 0.2238, 0.6118, 0.858], ["O", 0.743, 0.9811, 0.5512], ["O", 0.5617, 0.511, 0.4805], ["O", 0.3493, 0.3651, 0.9929], ["O", 0.0626, 0.871, 0.6804], ["O", 0.1596, 0.8189, 0.8371], ["Mg", 0.1136, 0.2171, 0.9136], ["N", 0.2755, 0.2727, 0.5755], ["O", 0.3635, 0.1175, 0.8357], ["Si", 0.675, 0.2812, 0.6011], ["O", 0.4338, 0.8216, 0.7941], ["Mg", 0.597, 0.5735, 0.8232], ["O", 0.9883, 0.403, 0.5495], ["O", 0.9219, 0.4395, 0.8862], ["O", 0.0491, 0.7236, 0.8964], ["Mg", 0.7668, 0.5388, 0.5848], ["Mg", 0.2076, 0.5197, 0.7553], ["Si", 0.672, 0.6264, 0.9175], ["Mg", 0.1336, 0.7534, 0.5674], ["N", 0.6233, 0.504, 0.7643], ["Mg", 0.8156, 0.1727, 0.7889], ["Mg", 0.219, 0.2065, 0.8299], ["Si", 0.9212, 0.1762, 0.7077], ["N", 0.0366, 0.473, 0.7628], ["O", 0.4545, 0.2827, 0.7692], ["Mg", 0.653, 0.3416, 0.6892], ["Si", 0.9408, 0.3197, 0.8602], ["Si", 0.3002, 0.3327, 0.531], ["O", 0.0135, 0.644, 0.8244], ["O", 0.0029, 0.6631, 0.7023], ["Si", 0.2589, 0.5849, 0.6168], ["N", 0.5698, 0.2539, 0.6357], ["O", 0.7348, 0.3981, 0.6171], ["Mg", 0.7843, 0.7535, 0.7738], ["N", 0.6225, 0.733, 0.644], ["N", 0.856, 0.3339, 0.8187], ["O", 0.1634, 0.0159, 0.6347], ["O", 0.3544, 0.8993, 0.7158], ["Si", 0.369, 0.1057, 0.8841], ["Mg", 0.3284, 0.8888, 0.9388], ["O", 0.8278, 0.5916, 0.7792], ["O", 0.5048, 0.1092, 0.8984], ["Mg", 0.1856, 0.1721, 0.6667], ["O", 0.0628, 0.136, 0.7063], ["Si", 0.9736, 0.0764, 0.8631], ["O", 0.6203, 0.2798, 0.5549], ["O", 0.1515, 0.3881, 0.9238], ["N", 0.8423, 0.8056, 0.6697], ["N", 0.8607, 0.2596, 0.5025], ["O", 0.4734, 0.6537, 0.7183], ["Mg", 0.1067, 0.9786, 0.5286], ["Mg", 0.3826, 0.9084, 0.5915], ["Mg", 0.6094, 0.7229, 0.5833], ["O", 0.6444, 0.7402, 0.8077], ["Mg", 0.0403, 0.2021, 0.5096], ["O", 0.6204, 0.2032, 0.7184], ["Si", 0.8881, 0.4005, 0.5138], ["O", 0.7312, 0.7426, 0.9033], ["Mg", 0.9222, 0.5067, 0.8173], ["Mg", 0.3271, 0.6702, 0.8048], ["O", 0.1196, 0.9881, 0.7639], ["Mg", 0.8902, 0.8015, 0.9094], ["O", 0.1629, 0.8978, 0.9422], ["Mg", 0.2517, 0.8156, 0.6739], ["O", 0.5139, 0.4435, 0.6965], ["O", 0.3322, 0.4703, 0.5326], ["Mg", 0.8881, 0.7309, 0.6141], ["O", 0.7794, 0.185, 0.5943], ["Si", 0.0274, 0.5159, 0.5777], ["Mg", 0.1325, 0.8319, 0.7784], ["O", 0.0342, 0.8351, 0.6034], ["Si", 0.9541, 0.4207, 0.7248], ["O", 0.0439, 0.6295, 0.9717], ["N", 0.8852, 0.3415, 0.9667], ["Mg", 0.7564, 0.1529, 0.5365], ["N", 0.8442, 0.0829, 0.7339], ["O", 0.206, 0.6537, 0.6552], ["O", 0.1145, 0.0921, 0.8615], ["O", 0.059, 0.0564, 0.4795], ["Mg", 0.1524, 0.7265, 0.9433], ["Mg", 0.1987, 0.1113, 0.5835], ["O", 0.0783, 0.3284, 0.8453], ["Mg", 0.4312, 0.3792, 0.6502], ["Si", 0.5953, 0.173, 0.9303], ["Mg", 0.4823, 0.1666, 0.5448], ["Mg", 0.0578, 0.5684, 0.6599], ["O", 0.7488, 0.5502, 0.9485], ["O", 0.4872, 0.8695, 0.9513], ["O", 0.6491, 0.0311, 0.6496]]}, "definitions": "The barrier for holes is the channel's valence edge less the insulator's, and that for electrons is the insulator's conduction edge less the channel's. By our own rule, the glass's valence edge passes over one filled level for every 20 anions, which in oxides usually puts it 0.2 to 0.7 eV under the highest, and with nitrogen can put it further. Its conduction edge passes over up to as many empty levels that are spread over fewer than ten atoms.", "run_times": ["r²SCAN and HSE06 on the channel's crystal in our DFT code (8 atoms): 322 s on 16 vCPUs (Intel Xeon).", "melt, quench and vibrations of the glass with PET-MAD, 6 runs (131 atoms): 1,173 to 3,138 s each on 4 vCPUs (AMD EPYC, Intel Xeon).", "r²SCAN relaxation of the glass in our DFT code, 6 runs (131 atoms): 105 to 505 s each on 16 vCPUs (AMD EPYC, Intel Xeon).", "levels of the glass in our DFT code, once with HSE06 and twice with dielectric-dependent PBE0, 6 runs (131 atoms): 278 to 562 s each on 16 vCPUs (AMD EPYC, Intel Xeon).", "melt and quench of the insulator on the channel with PET-MAD, 10 runs (280 atoms): 535 to 1,618 s each on 16 vCPUs (AMD EPYC, Intel Xeon).", "r²SCAN relaxation of the stack in our DFT code, 10 runs (280 atoms): 223 to 1,150 s each on 16 vCPUs (AMD EPYC, Intel Xeon)."]}